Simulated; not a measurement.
{"formula": "BiCuPtSe3", "space_group": "P2_12_12_1", "property": "electric field gradients and quadrupole couplings", "method": {"name": "r²SCAN", "program": "dft", "known_error": "In our tests on 74 crystals, 83 quadrupole couplings of various elements lay typically 10% from the measured ones, and within 25% four times in five, though small ones can be far off."}, "notes": ["The gradients are for atoms at rest. Vzz is the tensor's principal value of largest size. A coupling is the size of eQVzz/h, for the isotope's tabulated quadrupole moment Q (Stone, IAEA, INDC(NDS)-0833, 2021, and for Bi arXiv:2503.19488). A site's number counts its element's sites in the structure's order. The gradients are calculated with harder PAW data than usual, which can change the gradients at elements other than Bi by about a tenth.", "Spin–orbit coupling is left out, which can move the gradients at and beside Bi and Pt. In our tests it moved some heavy elements' by next to nothing, and Bi's in Bi₂Se₃ by over half.", "The remaining notes are on the crystal's structure and ground state.", "The ground state's band edges weren't searched for again with spin–orbit coupling, so its gap with that may be too wide. The ground state's two gaps alone don't show whether spin–orbit coupling has inverted the bands.", "r²SCAN puts Cu's and Ag's filled d levels too high, so such a compound's gap is typically 0.6 to 1.1 eV too narrow, and can close.", "With spin–orbit coupling a gap in r²SCAN is usually too narrow, unless the bands are inverted, so it needn't be nearer the real one than the gap without."], "caution": "Some of these results are doubtful; see the notes after them.", "values": {"sites": {"Bi": {"Vzz_1e21_V_per_m2": -27.3, "asymmetry": 0.91, "Vzz_axis": "at 50° to its shortest bond (to Se)", "isotope": "209Bi", "quadrupole_coupling_size_MHz": 279, "highest_NQR_line_MHz": 43.2}, "Cu": {"Vzz_1e21_V_per_m2": 2.64, "asymmetry": 0.16, "isotope": "63Cu", "quadrupole_coupling_size_MHz": 14.1, "highest_NQR_line_MHz": 7.06}, "Pt": {"Vzz_1e21_V_per_m2": null}, "Se1": {"Vzz_1e21_V_per_m2": -19.8, "asymmetry": 0.14}, "Se2": {"Vzz_1e21_V_per_m2": -16.8, "asymmetry": 0.47}, "Se3": {"Vzz_1e21_V_per_m2": -11.3, "asymmetry": 0.55}}}, "structure": {"cell": {"a": 5.094, "b": 8.076, "c": 13.314}, "sites": [["Bi", "4a", 0.1098, 0.1213, 0.138], ["Cu", "4a", 0.0319, 0.1135, 0.4426], ["Pt", "4a", 0.0077, 0.6365, 0.7489], ["Se", "4a", 0.2389, 0.1364, 0.9126], ["Se", "4a", 0.2399, 0.634, 0.9121], ["Se", "4a", 0.2446, 0.3836, 0.7011]], "relaxed_in": "r²SCAN", "starting_structure": "a calculated one from the Open Quantum Materials Database"}, "ground_state": {"method": "r²SCAN", "program": "dft", "energy_above_hull_meV_per_atom": 0, "magnetic_order": "none"}, "notes_on_the_results": {"notes": ["In 10²¹ V/m², Vzz comes out as +27.8 (asymmetry 0.07) at Pt. That isn't given as a value, since it's what is left of large parts that cancel, on which our codes have disagreed.", "By Löwdin's projections, Bi's p orbital along the axis of Vzz holds 0.88 electrons, and the two across it 0.79 each on average. These counts move charge from anions to cations, so they compare only between sites with like neighbours, and to about 0.03 electron. In our tests an imbalance of under 0.2 electron followed the gradient poorly.", "Where the asymmetry is near 1, Vzz's sign and axis say little."]}, "run_times": {"this_property": ["r²SCAN single point with electric field gradients (24 atoms, 72 k-points, 800 eV cutoff): 76 s on 16 vCPUs (AMD EPYC).", "r²SCAN single point (24 atoms, 72 k-points): 42 s on 16 vCPUs (AMD EPYC).", "Together these used 31 vCPU-minutes."]}}